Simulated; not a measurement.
{"formula": "Ti5V(PO4)6", "space_group": "P1", "property": "Bader charges", "method": {"name": "r²SCAN+U (U = 1.4 eV on Ti and 1 eV on V), with Bader's analysis of the density", "program": "our DFT code", "known_error": "In our tests on over 100 crystals, our DFT code's and VASP's mean charges of an element differed by 0.01 e in the median, and by about 0.3 e at most, in perchlorates, where our DFT code's match a calculation with all the electrons."}, "notes": ["Sites are numbered by element in the order of the structure's list, and are given only where an element's atoms differ by 0.05 e or more.", "A Bader charge is not an oxidation state: in a salt it's usually smaller, and in an alloy it also counts how the atoms share the space.", "Our own script averages the atoms' charges, and gives any maximum of the density on a bond between two like atoms of a non-metal or metalloid to those atoms.", "The remaining notes are on the crystal's structure and ground state.", "In our tests on oxides, the gap in r²SCAN with a U missed measured ones by 0.5 eV on average, and was about as often too wide as too narrow.", "r²SCAN+U can choose the wrong magnetic order, or give one to a crystal that really has none.", "With a U, an order of the d orbitals can distort a crystal far more than it really does."], "caution": "The crystal's structure or ground state is in some doubt; see the notes after the results.", "values": {"mean_charges_e": {"Ti": 2.15, "V": 2.07, "P": 3.9, "O": -1.51}, "charges_of_unlike_sites_e": {"Ti1": 2.15, "Ti2": 2.17, "Ti3": 2.23, "Ti4": 1.97, "Ti5": 2.25}, "mean_basin_volumes_Å3": {"Ti": 8.5, "V": 7.9, "P": 2.8, "O": 15.3}}, "structure": {"cell": {"a": 8.364, "b": 8.408, "c": 8.456, "alpha": 61.93, "beta": 62.29, "gamma": 62.3}, "sites": [["Ti", "1a", 0, 0, 0], ["Ti", "1a", 0.1412, 0.1419, 0.1413], ["Ti", "1a", 0.3562, 0.3578, 0.3539], ["Ti", "1a", 0.4977, 0.4999, 0.4968], ["Ti", "1a", 0.6401, 0.6393, 0.6393], ["V", "1a", 0.8548, 0.8587, 0.8562], ["P", "1a", 0.0398, 0.748, 0.4559], ["P", "1a", 0.2455, 0.5468, 0.9532], ["P", "1a", 0.4558, 0.0401, 0.7458], ["P", "1a", 0.5462, 0.9564, 0.2457], ["P", "1a", 0.7476, 0.457, 0.0392], ["P", "1a", 0.9547, 0.2456, 0.5439], ["O", "1a", 0.0511, 0.9051, 0.2573], ["O", "1a", 0.0914, 0.747, 0.9391], ["O", "1a", 0.1087, 0.3189, 0.5039], ["O", "1a", 0.1722, 0.3938, 0.9922], ["O", "1a", 0.2415, 0.5964, 0.4353], ["O", "1a", 0.255, 0.0513, 0.9006], ["O", "1a", 0.3171, 0.5043, 0.1081], ["O", "1a", 0.395, 0.9953, 0.1704], ["O", "1a", 0.3994, 0.5634, 0.7562], ["O", "1a", 0.4383, 0.24, 0.594], ["O", "1a", 0.4973, 0.8875, 0.6727], ["O", "1a", 0.5021, 0.1098, 0.3191], ["O", "1a", 0.5619, 0.7567, 0.3986], ["O", "1a", 0.5947, 0.4383, 0.2368], ["O", "1a", 0.6081, 0.9997, 0.8206], ["O", "1a", 0.6754, 0.497, 0.8857], ["O", "1a", 0.7477, 0.9454, 0.0932], ["O", "1a", 0.7543, 0.3984, 0.5613], ["O", "1a", 0.8175, 0.6124, 0.0005], ["O", "1a", 0.8883, 0.6724, 0.4932], ["O", "1a", 0.9026, 0.2571, 0.0541], ["O", "1a", 0.9426, 0.0896, 0.7427], ["O", "1a", 0.995, 0.1744, 0.3911], ["O", "1a", 0.9982, 0.8166, 0.6099]], "relaxed_in": "r²SCAN+U (U = 1.4 eV on Ti and 1 eV on V)", "starting_structure": "a calculated one from the Alexandria database"}, "ground_state": {"method": "r²SCAN+U", "program": "our DFT code", "energy_above_hull_meV_per_atom": 51, "magnetic_order": "antiferromagnetic", "kind_of_order_is_decided_in_this_method": false}, "notes_on_the_results": {"notes": ["The remaining notes are on the crystal's structure and ground state.", "The crystal's structure is within 0.1 Å of space group R3.", "The crystal's relaxation began in space group R3 with 36 atoms in the primitive cell, and didn't keep that symmetry.", "The magnetic order is undecided, since the lowest states are too close to rank with confidence.", "Against the structure on which the magnetic orders were first compared, the lowest one's relaxation strains the crystal by up to 1.8% and shifts atoms by up to 0.14 Å."]}, "run_times": {"this_property": ["Our DFT code, r²SCAN+U single point with Bader charges (72 atoms, 54 k-points, spin-polarised): 7.5 min on 16 vCPUs (AMD EPYC)."]}}